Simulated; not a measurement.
{"series": "Crystals in Fm-3m with 1 N and 1 X in the primitive cell: Hall coefficients", "what_changes": "the element X, and at times its site or the structure's type", "about": "These values are gathered from the members' own records, and the series may have further members that aren't given here. A pair of members is compared in the methods that have both. The methods disagree on it if two put it in opposite orders, each by more than any stated margin, and it's otherwise too close to tell if one is within that margin. Signs are counted likewise. A percentage is null where the mean size is within the margin. Agreement between methods doesn't show that they're right.", "quantities": [{"quantity": "the mean weak-field Hall coefficient at 295 K, for equal mean free paths, in 1e-10 m³/C", "methods_and_checks": ["Plane-wave PAW DFT, on perfect crystals at zero pressure, some of which may really be disordered, or stable only at another pressure or temperature. The main method is r²SCAN. Every method takes the main one's 0 K lattice. The transport is semiclassical, and the scattering isn't calculated: all states are assumed to have equal paths. The mean is a third of the Hall tensor's trace, and is negative for electrons. Our Hall coefficients missed their lab check, which was fixed beforehand for equal paths. In 15 nonmagnetic compounds at room temperature, two of them silicides and none an aluminide, the main method's differed from the measured ones by a median 59%, with one sign wrong, and 5 of 14 elements' signs were wrong too. For equal times the compounds' differed by 57%, with no sign wrong. With the phonons' own scattering they differed by 39%, with no sign wrong, in the 14 that gave a value. Most of the measurements are of films or were read off figures, and three doubtful ones were left out. Other studies of three of our worst misses, which we looked for only afterwards, differ from those used by up to tenfold and lie nearer to ours, so these figures may overstate our errors up to twofold."], "members": [{"member": "TiN (Fm-3m)", "r²SCAN": -0.873, "PBEsol": -0.874, "LAK": -0.873, "HSE06": -0.873}, {"member": "ZrN (Fm-3m)", "r²SCAN": -1.24, "PBEsol": -1.23, "LAK": -1.24, "HSE06": -1.24, "r²SCAN with spin–orbit coupling": -1.22}, {"member": "HfN (Fm-3m)", "r²SCAN": -1.18, "PBEsol": -1.19, "LAK": -1.18, "HSE06": -1.18, "r²SCAN with spin–orbit coupling": -1.12}, {"member": "TaN (Fm-3m)", "note": "Its lattice has imaginary harmonic phonons at 295 K in r²SCAN, PBEsol and RPBE, of up to 39i meV. Whether the real crystal keeps this structure wasn't calculated. In PBEsol and RPBE the program warned that its phonons hadn't converged with their meshes.", "r²SCAN": -0.443, "PBEsol": -0.446, "LAK": -0.445, "HSE06": -0.449, "r²SCAN with spin–orbit coupling": -0.395}], "agreement": {"margin": 0.05, "all methods": {"on_each_member's_sign": {"agree": 4, "disagree": 0}, "on_each_pair's_order": {"agree": 5, "disagree": 0, "too_close_to_tell": 1}}, "PBEsol against r²SCAN": {"on_each_member's_sign": {"agree": 4, "disagree": 0}, "on_each_pair's_order": {"agree": 5, "disagree": 0, "too_close_to_tell": 1}, "mean_difference": -0.001, "mean_absolute_difference_as_percent_of_the_mean_size": 0.6, "mean_absolute_difference_in_changes_between_members_as_percent_of_their_mean_size": 2.3}, "LAK against r²SCAN": {"on_each_member's_sign": {"agree": 4, "disagree": 0}, "on_each_pair's_order": {"agree": 6, "disagree": 0}, "mean_difference": -0.0005, "mean_absolute_difference_as_percent_of_the_mean_size": 0.1, "mean_absolute_difference_in_changes_between_members_as_percent_of_their_mean_size": 0.2}, "HSE06 against r²SCAN": {"on_each_member's_sign": {"agree": 4, "disagree": 0}, "on_each_pair's_order": {"agree": 6, "disagree": 0}, "mean_difference": -0.0015, "mean_absolute_difference_as_percent_of_the_mean_size": 0.2, "mean_absolute_difference_in_changes_between_members_as_percent_of_their_mean_size": 0.7}, "r²SCAN with spin–orbit coupling against r²SCAN": {"on_each_member's_sign": {"agree": 3, "disagree": 0}, "on_each_pair's_order": {"agree": 3, "disagree": 0}, "mean_difference": 0.0427, "mean_absolute_difference_as_percent_of_the_mean_size": 4.5, "mean_absolute_difference_in_changes_between_members_as_percent_of_their_mean_size": 5.0}}}, {"quantity": "the mean weak-field Hall coefficient at 295 K, for equal relaxation times, in 1e-10 m³/C", "methods_and_checks": ["Plane-wave PAW DFT, on perfect crystals at zero pressure, some of which may really be disordered, or stable only at another pressure or temperature. The main method is r²SCAN. Every method takes the main one's 0 K lattice. The transport is semiclassical, and the scattering isn't calculated: all states are assumed to have equal times. The mean is a third of the Hall tensor's trace, and is negative for electrons. Our Hall coefficients missed their lab check, which was fixed beforehand for equal paths. In 15 nonmagnetic compounds at room temperature, two of them silicides and none an aluminide, the main method's differed from the measured ones by a median 59%, with one sign wrong, and 5 of 14 elements' signs were wrong too. For equal times the compounds' differed by 57%, with no sign wrong. With the phonons' own scattering they differed by 39%, with no sign wrong, in the 14 that gave a value. Most of the measurements are of films or were read off figures, and three doubtful ones were left out. Other studies of three of our worst misses, which we looked for only afterwards, differ from those used by up to tenfold and lie nearer to ours, so these figures may overstate our errors up to twofold."], "members": [{"member": "TiN (Fm-3m)", "r²SCAN": -0.942, "PBEsol": -0.941, "LAK": -0.943, "HSE06": -0.94}, {"member": "ZrN (Fm-3m)", "r²SCAN": -1.26, "PBEsol": -1.26, "LAK": -1.26, "HSE06": -1.27, "r²SCAN with spin–orbit coupling": -1.25}, {"member": "HfN (Fm-3m)", "r²SCAN": -1.22, "PBEsol": -1.21, "LAK": -1.23, "HSE06": -1.23, "r²SCAN with spin–orbit coupling": -1.2}, {"member": "TaN (Fm-3m)", "note": "Its lattice has imaginary harmonic phonons at 295 K in r²SCAN, PBEsol and RPBE, of up to 39i meV. Whether the real crystal keeps this structure wasn't calculated. In PBEsol and RPBE the program warned that its phonons hadn't converged with their meshes.", "r²SCAN": -0.551, "PBEsol": -0.552, "LAK": -0.55, "HSE06": -0.553, "r²SCAN with spin–orbit coupling": -0.52}], "agreement": {"margin": 0.05, "all methods": {"on_each_member's_sign": {"agree": 4, "disagree": 0}, "on_each_pair's_order": {"agree": 5, "disagree": 0, "too_close_to_tell": 1}}, "PBEsol against r²SCAN": {"on_each_member's_sign": {"agree": 4, "disagree": 0}, "on_each_pair's_order": {"agree": 5, "disagree": 0, "too_close_to_tell": 1}, "mean_difference": 0.0025, "mean_absolute_difference_as_percent_of_the_mean_size": 0.3, "mean_absolute_difference_in_changes_between_members_as_percent_of_their_mean_size": 1.4}, "LAK against r²SCAN": {"on_each_member's_sign": {"agree": 4, "disagree": 0}, "on_each_pair's_order": {"agree": 5, "disagree": 0, "too_close_to_tell": 1}, "mean_difference": -0.0025, "mean_absolute_difference_as_percent_of_the_mean_size": 0.3, "mean_absolute_difference_in_changes_between_members_as_percent_of_their_mean_size": 1.4}, "HSE06 against r²SCAN": {"on_each_member's_sign": {"agree": 4, "disagree": 0}, "on_each_pair's_order": {"agree": 5, "disagree": 0, "too_close_to_tell": 1}, "mean_difference": -0.005, "mean_absolute_difference_as_percent_of_the_mean_size": 0.6, "mean_absolute_difference_in_changes_between_members_as_percent_of_their_mean_size": 1.8}, "r²SCAN with spin–orbit coupling against r²SCAN": {"on_each_member's_sign": {"agree": 3, "disagree": 0}, "on_each_pair's_order": {"agree": 2, "disagree": 0, "too_close_to_tell": 1}, "mean_difference": 0.0203, "mean_absolute_difference_as_percent_of_the_mean_size": 2.0, "mean_absolute_difference_in_changes_between_members_as_percent_of_their_mean_size": 3.0}}}, {"quantity": "the mean weak-field Hall coefficient at 295 K, for the phonons' own scattering, in 1e-10 m³/C", "methods_and_checks": ["Plane-wave PAW DFT, on perfect crystals at zero pressure, some of which may really be disordered, or stable only at another pressure or temperature. The main method is r²SCAN. The linearised Boltzmann equation was solved at 295 K, at each functional's own 0 K lattice and without spin–orbit coupling, with harmonic phonons and their couplings from density-functional perturbation theory. It leaves out thermal expansion, anharmonicity, defects and all other scattering. The mean is a third of the Hall tensor's trace, and is negative for electrons. Our Hall coefficients missed their lab check, which was fixed beforehand for equal paths. In 15 nonmagnetic compounds at room temperature, two of them silicides and none an aluminide, the main method's differed from the measured ones by a median 59%, with one sign wrong, and 5 of 14 elements' signs were wrong too. For equal times the compounds' differed by 57%, with no sign wrong. With the phonons' own scattering they differed by 39%, with no sign wrong, in the 14 that gave a value. Most of the measurements are of films or were read off figures, and three doubtful ones were left out. Other studies of three of our worst misses, which we looked for only afterwards, differ from those used by up to tenfold and lie nearer to ours, so these figures may overstate our errors up to twofold."], "members": [{"member": "TiN (Fm-3m)", "r²SCAN": -0.938, "PBEsol": -0.919, "RPBE": -0.968}, {"member": "ZrN (Fm-3m)", "note": "In r²SCAN and RPBE the program warned that its phonons hadn't converged with their meshes.", "r²SCAN": -1.38, "PBEsol": -1.34, "RPBE": -1.4}, {"member": "HfN (Fm-3m)", "note": "In RPBE the program warned that its phonons hadn't converged with their meshes.", "r²SCAN": -1.34, "PBEsol": -1.31, "RPBE": -1.37}, {"member": "TaN (Fm-3m)", "note": "Its lattice has imaginary harmonic phonons at 295 K in r²SCAN, PBEsol and RPBE, of up to 39i meV. Whether the real crystal keeps this structure wasn't calculated. In PBEsol and RPBE the program warned that its phonons hadn't converged with their meshes. There's no value in r²SCAN, PBEsol and RPBE."}], "agreement": {"margin": 0.05, "all methods": {"on_each_member's_sign": {"agree": 3, "disagree": 0}, "on_each_pair's_order": {"agree": 2, "disagree": 0, "too_close_to_tell": 1}}, "PBEsol against r²SCAN": {"on_each_member's_sign": {"agree": 3, "disagree": 0}, "on_each_pair's_order": {"agree": 2, "disagree": 0, "too_close_to_tell": 1}, "mean_difference": 0.0297, "mean_absolute_difference_as_percent_of_the_mean_size": 2.4, "mean_absolute_difference_in_changes_between_members_as_percent_of_their_mean_size": 4.8}, "RPBE against r²SCAN": {"on_each_member's_sign": {"agree": 3, "disagree": 0}, "on_each_pair's_order": {"agree": 2, "disagree": 0, "too_close_to_tell": 1}, "mean_difference": -0.0267, "mean_absolute_difference_as_percent_of_the_mean_size": 2.2, "mean_absolute_difference_in_changes_between_members_as_percent_of_their_mean_size": 2.3}}}, {"quantity": "the transverse magnetoresistance at 295 K, in 10 T and for a path of 10 nm, in %", "methods_and_checks": ["Plane-wave PAW DFT, on perfect crystals at zero pressure, some of which may really be disordered, or stable only at another pressure or temperature. The main method is r²SCAN. Every method takes the main one's 0 K lattice. The transport is semiclassical, and the scattering isn't calculated: all states are assumed to have equal paths. It's a mean over three axes at right angles, and has no lab check."], "members": [{"member": "TiN (Fm-3m)", "r²SCAN": 0.24, "PBEsol": 0.24, "LAK": 0.24, "HSE06": 0.26}, {"member": "ZrN (Fm-3m)", "r²SCAN": 0.63, "PBEsol": 0.65, "LAK": 0.62, "HSE06": 0.57, "r²SCAN with spin–orbit coupling": 0.56}, {"member": "HfN (Fm-3m)", "r²SCAN": 0.51, "PBEsol": 0.55, "LAK": 0.47, "HSE06": 0.48, "r²SCAN with spin–orbit coupling": 0.36}, {"member": "TaN (Fm-3m)", "note": "Its lattice has imaginary harmonic phonons at 295 K in r²SCAN, PBEsol and RPBE, of up to 39i meV. Whether the real crystal keeps this structure wasn't calculated. In PBEsol and RPBE the program warned that its phonons hadn't converged with their meshes.", "r²SCAN": 1.6, "PBEsol": 1.6, "LAK": 1.6, "HSE06": 1.6, "r²SCAN with spin–orbit coupling": 1.3}], "agreement": {"margin": 0.01, "all methods": {"on_each_member's_sign": {"agree": 4, "disagree": 0}, "on_each_pair's_order": {"agree": 6, "disagree": 0}}, "PBEsol against r²SCAN": {"on_each_member's_sign": {"agree": 4, "disagree": 0}, "on_each_pair's_order": {"agree": 6, "disagree": 0}, "mean_difference": 0.015, "mean_absolute_difference_as_percent_of_the_mean_size": 2.0, "mean_absolute_difference_in_changes_between_members_as_percent_of_their_mean_size": 3.3}, "LAK against r²SCAN": {"on_each_member's_sign": {"agree": 4, "disagree": 0}, "on_each_pair's_order": {"agree": 6, "disagree": 0}, "mean_difference": -0.0125, "mean_absolute_difference_as_percent_of_the_mean_size": 1.7, "mean_absolute_difference_in_changes_between_members_as_percent_of_their_mean_size": 3.1}, "HSE06 against r²SCAN": {"on_each_member's_sign": {"agree": 4, "disagree": 0}, "on_each_pair's_order": {"agree": 6, "disagree": 0}, "mean_difference": -0.0175, "mean_absolute_difference_as_percent_of_the_mean_size": 3.7, "mean_absolute_difference_in_changes_between_members_as_percent_of_their_mean_size": 6.4}, "r²SCAN with spin–orbit coupling against r²SCAN": {"on_each_member's_sign": {"agree": 3, "disagree": 0}, "on_each_pair's_order": {"agree": 3, "disagree": 0}, "mean_difference": -0.173, "mean_absolute_difference_as_percent_of_the_mean_size": 19.0, "mean_absolute_difference_in_changes_between_members_as_percent_of_their_mean_size": 21.1}}}]}